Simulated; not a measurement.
{"step": "AlClI* → AlCl* + I*", "face": "IrAl(110)", "about": "Part of a network of reactions for the thermal atomic layer deposition of IrAl on itself. The slab was cut from the crystal at rev-vdW-DF2's lattice (a = 3.006 Å), and is 6.5 Å thick, with its lowest 50% of atoms held and Al and Ir outermost. In rev-vdW-DF2 it had the lowest surface energy, by only 1 to 3%, of 8 endings of 5 low-index faces that aren't polar, each in its smallest cell, at chemical potentials midway between those of the film's equilibria with its two neighbouring solids. In rev-vdW-DF2's tests of this slab with Cl, CO and an adatom, a finer k-mesh than the energies' moved an energy of adsorption by up to 0.04 eV (2.2%), a wider cell (where the site was the same) by 0.02 eV (1.0%), and more held layers by 0.08 eV (4.1%), where the percentages are of those energies' mean size.", "method": "Plane-wave PAW DFT in our DFT code. rev-vdW-DF2 made the structures and vibrations, from starts that learned potentials proposed, and r²SCAN+rVV10, optB88-vdW and RPBE are single points on those structures. optB88-vdW is close kin to rev-vdW-DF2, so their agreement shows little, and RPBE has no dispersion, so it binds large fragments too weakly. A star marks what is adsorbed. Each fragment is alone in its cell on a clean face, where a film that grows is crowded and rough. Energies are electronic, with no zero-point energy unless they say so. The slab is Al32Ir32, with its lowest 32 atoms held, in a cell of 1.02 nm² by 25 Å, with a dipole correction. Its k-mesh is 2×2 shifted for structures and 3×3 for energies, which are extrapolated from a Gaussian smearing of 0.2 eV. Each energy had a search for lower electronic states. rev-vdW-DF2's also tested for a magnet, and the other methods have spin only where it found one. Wavenumbers are with the slab held still, so by the reduced mass the stretch of a bond to one of its atoms is too low, by up to about half where that atom is much the lighter. Reactants and products are each at their lowest found, and apart, from runs that aren't among those timed here. Atoms count as bonded within 1.22 times the sum of their covalent radii plus 0.1 Å, and hollows of different stacking aren't told apart.", "search": "The learned potential PET-MAD began 18 scans and 40 guesses with the bonds half made, and refined the lowest, which it also tried at 24 other places. Another learned potential climbed from 32 copies of the lowest tops. DFT tried 2 of the lowest paths, and a lower one may exist. Moves between sites and conformers are taken to be faster than the step. One calculator jumped between all these structures, which is the likely cause of any warning on its trajectory's energy.", "known_errors": ["Against 15 barriers of small molecules on Ru, Rh, Ir and NiAl, derived from measurements (three are those of functionals that match molecular beams, one of them RPBE), the mean absolute error was 0.41 eV (46% of the mean size) in rev-vdW-DF2, 0.50 (55%) in r²SCAN+rVV10, 0.35 (39%) in optB88-vdW and 0.16 (18%) in RPBE. On average rev-vdW-DF2 put the 7 from the gas 0.56 eV (77%) too low, the 5 splittings on the surface 0.29 eV (31%) too low and the 3 recombinations 0.28 eV (22%) too high. In rev-vdW-DF2, 29 differences between them of over 0.2 eV (0.87 on average) were 58% off, and 86% had the right sign. So rev-vdW-DF2 missed our pass mark (0.2 eV and 25%, with differences under 50% off and 85% right in sign). RPBE met it. Trends between faces are barely tested. No measured case had a halogen, a precursor or a large ligand, or was on Mo or a silicide.", "In all 26 whole reactions that were checked against tabulated enthalpies (of metal halides, carbonyls and RuO₄), all four methods put the way from the gaseous precursor to the film too far uphill, by a mean 1.6 to 1.9 eV a molecule (47% to 57% of the mean size). Their spread doesn't show this error, and how it's shared among the steps is unknown.", "A random 162 steps were searched again on PET-MAD alone, about three times as hard and from another seed. In rev-vdW-DF2 its top was over 0.1 eV lower (about 14% of a typical barrier) in 24, and that much higher in 11. Only 10 of the lower ones were converged saddles that lead to the products, and those were at most 0.5 eV lower.", "As a test of the program alone, VASP made r²SCAN+rVV10 single points on the same structures for 1099 steps of smaller fragments without spin. Its barriers differed from our DFT code's by a mean 0.004 eV (0.6% of their mean size), and by at most 0.03."], "outcome": "The top is a saddle that was converged on DFT's forces, with a negative curvature along its mode. DFT relaxations from its two sides gave the structures before and after it. Those could stop at 0.05 eV/Å, so either may be a shelf and no true minimum. It's the highest point of a path of several stages, not all of which DFT followed. This stage only stretches the bond past its limit, and the step then ends over a later saddle, 0.28 eV lower in rev-vdW-DF2.", "top_above_the_reactants_eV": {"rev-vdW-DF2": 0.15, "r²SCAN+rVV10": 0.1, "optB88-vdW": 0.18, "RPBE": 0.18, "range": "0.08 eV, 52% of their mean size (0.08 eV without RPBE)"}, "reaction_energy_eV": {"rev-vdW-DF2": -0.5, "r²SCAN+rVV10": -0.6, "optB88-vdW": -0.43, "RPBE": -0.47, "range": "0.17 eV, 34% of their mean size (0.17 eV without RPBE)", "signs": "agree"}, "rates": {"about": "By transition-state theory, at kT/h over the highest in free energy of the top and the two sides, with no tunnelling, diffusion or count of equivalent paths. Where two fragments meet, a constant is per site, and is to be multiplied by both coverages. The adsorbate's atoms vibrate harmonically on a rigid slab, with imaginary modes and those under 50 cm⁻¹ raised to that, which understates the entropy of what is loosely bound.", "°C": [200, 300, 400], "forward": {"rev-vdW-DF2_zero_point_change_to_the_top_eV": 0.0, "rev-vdW-DF2_prefactor_over_the_top_at_300_°C_per_s": "1.3e+12", "log10_rate_constant_per_s": {"rev-vdW-DF2": [10.5, 10.8, 11.0], "r²SCAN+rVV10": [11.1, 11.3, 11.4], "optB88-vdW": [10.2, 10.6, 10.8], "RPBE": [10.3, 10.6, 10.8], "range": [0.9, 0.7, 0.6], "range_without_RPBE": [0.9, 0.7, 0.6]}}, "backward": {"rev-vdW-DF2_zero_point_change_to_the_top_eV": -0.01, "rev-vdW-DF2_prefactor_over_the_top_at_300_°C_per_s": "1.4e+12", "log10_rate_constant_per_s": {"rev-vdW-DF2": [5.3, 6.5, 7.3], "r²SCAN+rVV10": [4.8, 6.1, 7.0], "optB88-vdW": [5.7, 6.8, 7.6], "RPBE": [5.3, 6.5, 7.3], "range": [0.9, 0.7, 0.6], "range_without_RPBE": [0.9, 0.7, 0.6]}}}, "in_rev-vdW-DF2": {"apart": {"AlClI*": "Al to 2 Al and 1 Ir; I to 1 Ir", "AlCl*": "Al to 2 Al and 2 Ir", "I*": "I to 1 Al and 2 Ir"}, "along_the_path": {"before": {"eV_against_the_top_on_the_structures_mesh": -0.17, "parting_Al1–I3_Å": 2.67, "bonded": "Al to 1 Ir; I to 1 Ir"}, "top": {"eV_against_the_top_on_the_structures_mesh": 0.0, "parting_Al1–I3_Å": 2.91, "bonded": "Al to 2 Al and 2 Ir; I to 1 Al and 1 Ir"}, "after": {"eV_against_the_top_on_the_structures_mesh": -0.31, "parting_Al1–I3_Å": 3.55, "bonded": "Al to 2 Al and 2 Ir; I to 1 Al and 2 Ir"}}, "at_the_top": {"bonds_to_the_slab_Å": {"Al1–Ir(s)": [2.37, 2.68], "Al1–Al(s)": [2.85, 3.09], "I3–Ir(s)": [2.81], "I3–Al(s)": [2.95]}, "own_bonds_Å": {"Al1–Cl2": 2.11, "Al1–I3": 2.91}, "bader_charge_e": 0.76, "bader_charges_e": {"Al1": 1.94, "Cl2": -0.8, "I3": -0.37}, "work_function_eV": {"clean": 5.22, "with_it": 5.22}, "d_band_centre_of_the_bonded_atoms_when_clean_eV": -1.69, "largest_move_of_a_slab_atom_Å": 0.19, "wavenumbers_cm-1": "26i 35 38 91 105 141 165 248 547", "structure_Å": "Al1 0.00 0.00 1.87; Cl2 0.38 -0.72 3.82; I3 0.80 2.73 2.45; Al(s) -1.79 1.57 -0.10; Al(s) 1.83 -0.96 -0.11; Ir(s) 0.98 1.54 -0.09; Ir(s) -0.86 -0.88 -0.16; Al(s) -0.02 4.06 -0.05"}}, "run_times": ["a search for a fragment's poses with the learned potential PET-MAD (67 atoms): 249 s on 16 vCPUs (Intel Xeon).", "a search for a step's saddles with the learned potential PET-MAD (67 atoms): 261 s on 16 vCPUs (AMD EPYC).", "rev-vdW-DF2 search for a saddle and its ends in our DFT code, with the learned potential PET-MAD choosing the steps, 5 runs (67 atoms): 257 to 1,177 s each on 16 vCPUs (AMD EPYC, Intel Xeon).", "rev-vdW-DF2 relaxation of a slab in our DFT code (64 atoms): 18 s on 16 vCPUs (AMD EPYC).", "rev-vdW-DF2 single point on a slab in our DFT code, with a search for lower electronic states, 3 runs (64 to 67 atoms): 13 to 166 s each on 16 vCPUs (AMD EPYC).", "r²SCAN+rVV10 single point on a slab in our DFT code, with a search for lower electronic states, 2 runs (64 to 67 atoms): 79 to 97 s each on 16 vCPUs (AMD EPYC).", "optB88-vdW single point on a slab in our DFT code, with a search for lower electronic states, 2 runs (64 to 67 atoms): 30 to 41 s each on 16 vCPUs (AMD EPYC).", "RPBE single point on a slab in our DFT code, with a search for lower electronic states, 2 runs (64 to 67 atoms): 19 to 24 s each on 16 vCPUs (AMD EPYC).", "searches for saddles and their ends with a learned potential, and not DFT (67 atoms): 5 s on one shared H100.", "rev-vdW-DF2 force constants of an adsorbate by finite differences in our DFT code (67 atoms): 276 s on 16 vCPUs (Intel Xeon)."]}